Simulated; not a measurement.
{"formula": "NbCo2Zn", "space_group": "Fm-3m", "property": "plasma frequency and Fermi velocity", "method": {"name": "r²SCAN", "program": "The DFT code and BoltzTraP2 26.3.1", "known_error": "In our tests on 28 metals, its plasma frequencies missed the measured ones by 13% in the median and were mostly too high, most of all in the magnets Fe and FeSn, at 1.7 and 2.6 times the measured."}, "notes": ["BoltzTraP2 interpolated the bands from 468 irreducible k-points. The sums over the Fermi surface are at 300 K, without spin–orbit coupling, averaged over magnetic domains. The plasma frequency is Drude's, unscreened. All electrons are taken to have one mean free path λ, which isn't calculated. Correlations that make electrons heavier are left out.", "These are the figures of the magnetic order that is given, and can change much with that order.", "The remaining notes are on the crystal's structure and ground state.", "r²SCAN can give a metal moments that are too large, or that the real one lacks, and can choose the wrong order."], "caution": "The crystal's structure or ground state is in some doubt; see the notes after the results.", "values": {"plasma_frequency_eV": 3.69, "rms_fermi_velocity_1e5_m_per_s": 4.8, "resistivity_times_mean_free_path_1e-16_ohm_m2": 17.9}, "structure": {"cell": {"a": 5.924}, "sites": [["Nb", "4a", 0, 0, 0], ["Co", "8c", 0.25, 0.25, 0.25], ["Zn", "4b", 0.5, 0.5, 0.5]], "relaxed_in": "r²SCAN", "starting_structure": "a calculated one from the Open Quantum Materials Database"}, "ground_state": {"method": "r²SCAN", "program": "dft", "energy_above_hull_meV_per_atom": 0, "magnetic_order": "antiferromagnetic"}, "notes_on_the_results": {"notes": ["On their own k-mesh, these sums have 0.29 states per eV and atom at the Fermi level.", "The remaining notes are on the crystal's structure and ground state.", "In its magnetic order, a distortion strains the crystal by up to 2.6%, which is averaged out in the structure that is given."]}, "run_times": {"this_property": ["r²SCAN single point with band energies, 5 runs (8 atoms, 864 k-points, spin-polarised): from 12 s (bands at 84 k-points) to 22 s (bands at 320 k-points) on 16 vCPUs (AMD EPYC), summing to 90 s.", "BoltzTraP2, band interpolation and Boltzmann transport, 3 runs (8 atoms, 10 bands): from 4 s (84 irreducible k-points) to 5 s (468 irreducible k-points) on 4 vCPUs (AMD EPYC), summing to 13 s.", "Together these used 25 vCPU-minutes."]}}